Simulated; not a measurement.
{"material": "amorphous SiO₂/largely crystalline HfO₂ with an oxide layer of 75% Ta and 25% In", "family": "dipole layers between amorphous silica and largely crystalline hafnia", "design": {"dopant": "In", "codopant": "Ta", "share": 75}, "added_cations_1e14_per_cm2": {"In": 1.81, "Ta": 5.44}, "method": "Learned potentials made this structure. NEP89 quenched the two films, and PET-MAD relaxed them, and then, with every mass set to 25 u, melted the middle of the stack at 5000 K, held it at 3200 K for 4.5 ps, cooled it to 1400 K in 9 ps and then to 100 K, and relaxed it. r²SCAN at 500 eV (PAW, Γ point, dipole correction) then relaxed it for up to 12 steps, towards 0.12 eV/Å. Atoms tagged 0 stayed where the potentials put them, and those tagged 2 moved as one body. The undoped stacks' and crystalline oxides' values were calculated beforehand in the DFT code, with the same PAW files. A threshold shift is the vacuum step of a blank, which is the same stack with a layer of HfO₂, less this stack's.", "check_against_measurements": "This method missed its check: for six elements, differences between mean shifts were 0.32 V off, where 0.25 was allowed and predicting no change gives 0.44. That supports a large change's direction, and not its size. The other quantities are unchecked. No measured shift was compared for In.", "limits": "There is no silicon channel, gate metal or fixed charge, and the layer was put at the interface by hand. The potentials have no explicit long-range electrostatics. PET-MAD's energies favour large dipoles more than r²SCAN's do, so it probably exaggerates differences between layers. The slab's free faces can set its gap. The melt's height is fixed by an assumed volume for each oxide, which the added thickness mostly repeats.", "note": "This is one small glass. Its step scatters from glass to glass by 0.6 to 1.2 V, depending on the layer, so only the mean of many is a prediction. A state's shares are as the DFT code divides it among the atoms, and another division would give other shares.", "zero_of_the_shifts": "The blank only adds HfO₂ to HfO₂, which should shift nothing, yet its vacuum step lies 0.26 ± 0.05 V from that of the stack with no layer, for an unknown cause. So the zero of these shifts is unsure by about that much, and those from the blank were mostly more negative than the measured ones. This layer's mean shift is negative from the blank and positive from the stack with no layer, so the calculation doesn't show which way it moves a threshold.", "threshold_shift_of_all_cells_V": {"mean": -0.148, "standard_error": 0.063, "cells": 125, "mean_from_the_stack_with_no_layer": 0.108}, "r2SCAN": {"vacuum_step_hafnia_less_silica_eV": -0.754, "slab_gap_eV": 3.453, "highest_filled_state_shares": {"O": 0.94, "Si": 0.0, "Hf": 0.06, "Ta": 0.0, "In": 0.0}, "lowest_empty_state_shares": {"O": 0.47, "Si": 0.02, "Hf": 0.12, "Ta": 0.22, "In": 0.18}, "threshold_shift_V": -1.068, "largest_force_left_eV_per_angstrom": 0.203, "dopants": {"In": {"effective_coordination_number": 4.85, "oxygen_bond_angstrom": 2.131, "share_of_its_oxygens_on_Si": 0.56, "share_of_its_oxygens_on_Hf": 0.44}, "Ta": {"effective_coordination_number": 4.72, "oxygen_bond_angstrom": 1.922, "share_of_its_oxygens_on_Si": 0.11, "share_of_its_oxygens_on_Hf": 0.81}}, "Si_O_Si_bridges": 45, "oxygens_on_one_Si": 7, "O_O_bonds": 0}, "structure_from_the_learned_potentials": {"cell_angstrom": [10.5, 10.5, 30.0], "elements": "O O Si O O O O O O Si Si Si Si O O Si O Si O O O Si Si O O Si O O Si O O O O Si O Si Si O O Si O O O O O O O O Si O O O Si O O O O Si Si Si Si O Si Si O O O O O Si O O Hf O O Hf O Hf Hf O O O Hf Hf O O Hf O Hf O Hf O O O Hf O Hf O O O O O Hf O O O O O O O O O O O O O O O O Hf O O Hf Hf O O O Hf O O Hf Hf O O O Hf O O Hf Hf O Hf Hf Hf O O O O Ta O O O O Ta In O Ta O O In Ta O O Ta Ta O O O O O", "tags": "11001001010010001110111011101010100111100110100101100101011000010011101021212121212121112222221211111221222211121111211111121122221122221221212211111111111111111111111111", "positions_angstrom": [[7.778, 4.678, 11.919], [4.457, 8.509, 10.087], [0.344, 5.976, 6.407], [9.718, 9.804, 5.596], [3.066, 4.784, 9.917], [4.152, 6.838, 8.094], [7.251, 0.693, 5.48], [6.751, 7.435, 14.001], [0.529, 8.757, 7.714], [8.17, 1.168, 10.744], [0.458, 9.596, 9.086], [3.5, 6.407, 6.667], [5.395, 3.758, 15.077], [6.832, 5.11, 6.957], [0.654, 3.058, 8.139], [5.507, 4.121, 6.825], [7.198, 0.16, 9.892], [9.456, 9.273, 11.574], [7.821, 5.556, 9.36], [6.113, 8.684, 8.1], [1.511, 1.721, 10.681], [4.439, 3.899, 9.776], [6.757, 7.926, 12.48], [4.323, 5.068, 6.21], [0.346, 8.745, 12.231], [1.607, 8.154, 11.367], [1.424, 6.618, 10.94], [5.189, 3.599, 8.333], [0.435, 2.081, 9.438], [5.562, 2.706, 5.953], [5.593, 9.066, 12.355], [8.28, 10.356, 7.683], [7.176, 2.161, 11.529], [6.818, 10.139, 8.366], [4.544, 0.043, 5.563], [3.031, 1.612, 11.392], [1.92, 5.069, 11.073], [7.893, 3.173, 18.405], [9.634, 9.176, 9.951], [5.759, 1.071, 6.117], [3.595, 9.379, 7.714], [2.514, 4.907, 12.591], [4.041, 2.523, 10.541], [9.48, 6.137, 7.337], [0.653, 4.063, 10.879], [8.721, 3.647, 7.687], [3.735, 7.748, 5.705], [1.684, 9.092, 10.038], [0.486, 8.895, 6.08], [9.398, 2.088, 10.075], [6.503, 6.867, 11.297], [1.92, 6.02, 6.885], [4.563, 8.34, 8.518], [5.598, 4.615, 10.607], [1.916, 9.595, 5.635], [6.145, 3.343, 13.684], [0.292, 7.362, 5.511], [4.221, 9.167, 11.525], [7.414, 3.288, 12.692], [8.717, 0.44, 6.212], [3.476, 9.358, 6.086], [0.119, 4.393, 5.928], [10.071, 3.192, 6.922], [6.967, 5.432, 10.737], [9.642, 1.796, 6.21], [0.574, 0.648, 8.71], [2.973, 8.376, 12.227], [3.744, 0.182, 11.372], [8.777, 2.89, 13.449], [8.234, 5.179, 7.824], [9.092, 0.343, 11.829], [5.866, 0.78, 7.713], [6.677, 5.933, 22.994], [4.527, 2.835, 18.802], [4.928, 7.046, 22.703], [3.363, 2.146, 17.28], [6.676, 4.56, 24.466], [4.716, 4.272, 20.384], [1.43, 3.269, 24.094], [6.77, 0.298, 20.804], [3.179, 4.56, 24.464], [10.03, 1.824, 17.055], [8.428, 8.52, 24.089], [5.117, 1.174, 19.913], [1.431, 9.775, 22.507], [5.49, 8.968, 16.035], [8.132, 4.066, 20.388], [8.366, 5.53, 18.868], [3.177, 5.933, 22.991], [3.178, 9.81, 24.466], [10.178, 0.686, 22.99], [10.178, 4.563, 24.466], [3.178, 2.119, 24.52], [6.678, 7.369, 24.518], [1.653, 9.862, 20.451], [1.43, 4.524, 22.51], [6.496, 6.906, 19.02], [8.875, 0.548, 18.806], [9.344, 7.722, 15.158], [1.642, 2.86, 18.588], [0.451, 4.097, 13.987], [8.426, 4.524, 22.511], [8.428, 3.269, 24.093], [0.023, 7.817, 17.604], [10.178, 2.121, 24.518], [3.177, 7.369, 24.516], [4.928, 1.798, 22.703], [10.178, 7.372, 24.517], [10.072, 3.171, 20.142], [2.099, 3.117, 15.774], [7.235, 6.756, 17.11], [8.426, 9.774, 22.506], [3.227, 0.348, 16.131], [2.674, 8.302, 20.072], [2.831, 7.982, 17.176], [3.295, 0.532, 20.878], [8.428, 7.049, 22.702], [3.167, 5.758, 20.793], [6.642, 5.675, 20.752], [9.865, 2.884, 15.268], [5.028, 8.253, 18.639], [6.391, 3.017, 20.598], [7.4, 8.185, 15.692], [6.678, 0.684, 22.993], [10.294, 0.612, 20.83], [3.059, 3.281, 20.818], [10.177, 9.812, 24.459], [1.429, 8.519, 24.09], [4.928, 9.771, 22.509], [1.43, 1.801, 22.703], [8.583, 9.853, 20.429], [1.427, 4.306, 20.369], [4.929, 4.522, 22.508], [6.679, 2.119, 24.519], [6.679, 9.81, 24.465], [4.929, 8.517, 24.092], [10.145, 5.645, 20.889], [8.428, 1.8, 22.702], [3.178, 0.684, 22.994], [9.99, 6.973, 19.357], [1.428, 7.049, 22.701], [3.131, 6.835, 18.964], [10.177, 5.935, 22.994], [4.929, 3.268, 24.092], [4.122, 4.691, 14.716], [1.234, 0.223, 18.678], [4.832, 2.56, 15.993], [1.334, 5.842, 18.926], [0.561, 7.762, 15.822], [6.372, 4.698, 15.968], [8.022, 8.116, 19.569], [4.836, 5.63, 18.79], [3.934, 0.355, 18.411], [7.859, 1.146, 17.258], [1.999, 0.643, 14.543], [9.491, 4.709, 16.275], [2.234, 4.635, 14.498], [6.322, 0.861, 18.176], [1.618, 6.224, 15.279], [0.22, 2.699, 12.392], [7.873, 4.58, 17.095], [8.244, 8.464, 12.182], [10.364, 8.592, 20.405], [0.133, 1.692, 18.885], [4.126, 9.339, 17.196], [7.9, 2.646, 15.98], [2.617, 1.932, 12.931], [1.25, 9.262, 15.081], [7.954, 10.117, 16.196], [0.187, 1.41, 14.119]]}, "structure_after_r2SCAN": {"cell_angstrom": [10.5, 10.5, 30.0], "elements": "O O Si O O O O O O Si Si Si Si O O Si O Si O O O Si Si O O Si O O Si O O O O Si O Si Si O O Si O O O O O O O O Si O O O Si O O O O Si Si Si Si O Si Si O O O O O Si O O Hf O O Hf O Hf Hf O O O Hf Hf O O Hf O Hf O Hf O O O Hf O Hf O O O O O Hf O O O O O O O O O O O O O O O O Hf O O Hf Hf O O O Hf O O Hf Hf O O O Hf O O Hf Hf O Hf Hf Hf O O O O Ta O O O O Ta In O Ta O O In Ta O O Ta Ta O O O O O", "tags": "11001001010010001110111011101010100111100110100101100101011000010011101021212121212121112222221211111221222211121111211111121122221122221221212211111111111111111111111111", "positions_angstrom": [[7.84, 4.584, 11.867], [4.486, 8.565, 10.079], [0.344, 5.976, 6.407], [9.718, 9.804, 5.596], [3.107, 4.66, 9.683], [4.152, 6.838, 8.094], [7.251, 0.693, 5.48], [7.007, 7.409, 14.006], [0.529, 8.757, 7.714], [8.209, 1.078, 10.802], [0.458, 9.596, 9.086], [3.5, 6.407, 6.667], [5.578, 3.898, 15.114], [6.832, 5.11, 6.957], [0.654, 3.058, 8.139], [5.507, 4.121, 6.825], [7.206, 0.15, 9.896], [9.414, 9.123, 11.494], [7.754, 5.523, 9.359], [6.113, 8.684, 8.1], [1.522, 1.503, 10.778], [4.453, 3.753, 9.755], [6.712, 7.786, 12.48], [4.323, 5.068, 6.21], [0.252, 8.436, 12.119], [1.539, 7.943, 11.234], [1.337, 6.436, 10.675], [5.189, 3.599, 8.333], [0.498, 2.118, 9.498], [5.562, 2.706, 5.953], [5.471, 8.845, 12.472], [8.28, 10.356, 7.683], [7.244, 2.044, 11.652], [6.818, 10.139, 8.366], [4.544, 0.043, 5.563], [3.074, 1.515, 11.426], [1.96, 4.935, 10.81], [8.528, 3.472, 18.35], [9.613, 9.149, 9.88], [5.759, 1.071, 6.117], [3.595, 9.379, 7.714], [2.704, 4.864, 12.252], [4.009, 2.327, 10.398], [9.48, 6.137, 7.337], [0.781, 3.79, 10.61], [8.721, 3.647, 7.687], [3.735, 7.748, 5.705], [1.665, 9.012, 10.014], [0.486, 8.895, 6.08], [9.446, 2.025, 10.175], [6.345, 6.66, 11.393], [1.92, 6.02, 6.885], [4.563, 8.34, 8.518], [5.599, 4.39, 10.665], [1.916, 9.595, 5.635], [6.344, 3.32, 13.791], [0.292, 7.362, 5.511], [4.144, 9.005, 11.58], [7.55, 3.234, 12.733], [8.717, 0.44, 6.212], [3.476, 9.358, 6.086], [0.119, 4.393, 5.928], [10.071, 3.192, 6.922], [6.921, 5.302, 10.75], [9.642, 1.796, 6.21], [0.574, 0.648, 8.71], [2.907, 8.074, 12.096], [3.659, 0.036, 11.62], [8.966, 2.904, 13.417], [8.234, 5.179, 7.824], [9.124, 0.191, 11.855], [5.866, 0.78, 7.713], [7.323, 6.302, 22.874], [5.017, 2.998, 18.811], [5.574, 7.416, 22.584], [3.672, 2.209, 17.506], [7.322, 4.929, 24.347], [5.288, 4.545, 20.309], [2.075, 3.639, 23.975], [7.458, 0.624, 20.707], [3.825, 4.93, 24.345], [10.528, 2.131, 16.999], [9.074, 8.889, 23.97], [5.794, 1.399, 19.811], [2.076, 10.144, 22.388], [5.986, 9.31, 15.789], [8.702, 4.431, 20.277], [8.928, 5.839, 18.696], [3.823, 6.302, 22.872], [3.823, 10.179, 24.346], [10.824, 1.056, 22.87], [10.824, 4.932, 24.347], [3.824, 2.489, 24.401], [7.324, 7.739, 24.399], [2.303, 10.243, 20.311], [2.075, 4.893, 22.391], [7.115, 7.175, 18.896], [9.53, 0.762, 18.69], [9.683, 7.969, 14.815], [2.109, 3.34, 18.478], [0.644, 4.219, 13.614], [9.072, 4.894, 22.392], [9.074, 3.638, 23.974], [0.482, 7.966, 17.269], [10.824, 2.491, 24.399], [3.823, 7.738, 24.397], [5.574, 2.167, 22.584], [10.824, 7.742, 24.398], [10.652, 3.544, 20.107], [2.105, 3.264, 15.473], [7.701, 6.946, 16.925], [9.072, 10.143, 22.386], [3.535, 0.503, 16.16], [3.3, 8.7, 19.826], [3.455, 8.144, 17.005], [3.932, 0.884, 20.768], [9.073, 7.418, 22.583], [3.793, 6.128, 20.677], [7.299, 6.026, 20.663], [10.313, 3.123, 15.155], [5.646, 8.492, 18.45], [6.993, 3.344, 20.492], [7.808, 8.359, 15.528], [7.323, 1.053, 22.874], [10.927, 0.968, 20.685], [3.59, 3.661, 20.729], [10.823, 10.182, 24.34], [2.075, 8.889, 23.971], [5.573, 10.14, 22.39], [2.075, 2.17, 22.584], [9.218, 10.117, 20.319], [2.009, 4.722, 20.251], [5.575, 4.891, 22.389], [7.325, 2.489, 24.4], [7.324, 10.18, 24.346], [5.574, 8.886, 23.973], [10.758, 6.05, 20.748], [9.074, 2.17, 22.583], [3.823, 1.053, 22.875], [10.592, 7.294, 19.147], [2.073, 7.419, 22.582], [3.794, 7.149, 18.826], [10.823, 6.304, 22.875], [5.575, 3.638, 23.972], [4.334, 4.8, 14.564], [2.016, 0.85, 18.584], [4.904, 2.796, 16.07], [1.949, 6.238, 18.801], [0.905, 7.903, 15.463], [6.634, 4.776, 15.994], [8.623, 8.416, 19.438], [5.479, 5.869, 18.716], [4.612, 0.51, 18.342], [8.477, 1.317, 17.127], [2.298, 0.9, 14.58], [9.827, 4.988, 16.027], [2.461, 4.689, 14.173], [6.962, 1.129, 18.096], [1.882, 6.334, 14.885], [0.248, 2.573, 12.305], [8.28, 4.787, 16.962], [8.098, 8.368, 11.905], [11.025, 8.963, 20.11], [0.61, 2.09, 18.86], [4.654, 9.573, 17.007], [8.349, 2.854, 15.946], [2.845, 2.1, 12.917], [1.72, 9.386, 14.825], [8.499, 10.267, 16.119], [0.402, 1.457, 14.113]]}, "run_times": ["melt and quench of 2 cells with the learned potential PET-MAD, 64 runs (170 atoms): 2,376 to 5,275 s each on 4 vCPUs (AMD EPYC, Intel Xeon).", "r²SCAN relaxation, 128 runs (170 atoms): 103 to 959 s each on 16 vCPUs (AMD EPYC, Intel Xeon).", "HSE06 single point, 4 runs (170 atoms): 453 to 756 s each on 16 vCPUs (AMD EPYC, Intel Xeon)."]}